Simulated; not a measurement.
{"formula": "Sr2CuO2(CO3)", "space_group": "I4/m", "property": "electronic permittivity and Born charges", "method": {"name": "HSE06 perturbation theory, with the ions held, on the structure from r²SCAN, in its magnetic order and averaged over that order's domains", "program": "dft", "known_error": "In our tests of HSE06 on 15 magnetic insulators, beside four in which it gave no value or didn't finish, the electronic permittivity was typically 6% from the measured one, and no crystal's mean error was much over 10%, except in two compounds of Eu, whose values were 20 and 51% too high."}, "notes": ["The indices and the reflectance, at normal incidence, hold well below the gap and above the vibrations, and the polarisability is by Clausius and Mossotti's relation. A single permittivity is a mean over directions, and the single index and the reflectance follow from the mean electronic permittivity. The principal indices are listed lowest first, and the birefringence is their spread.", "Tensors have x along a and y in the plane of a and b, and a Born tensor is that of the atom at its site's listed position, with a row for each direction of the field. An element's sites are numbered in the structure's order.", "The structure's stability wasn't tested in HSE06.", "The remaining notes are on the crystal's structure and ground state.", "r²SCAN can choose the wrong magnetic order, or give one to a crystal that really has none."], "caution": "Some of these results are doubtful; see the notes after them.", "values": {"electronic_permittivity": 3.5, "refractive_index": 1.87, "principal_refractive_indices": [1.786, 1.914, 1.914], "birefringence": 0.128, "reflectance_below_the_gap": 0.092, "electronic_polarisability_Å3_per_formula_unit": 12.4, "electronic_permittivity_tensor": [[3.66, 0, 0], [0, 3.66, 0], [0, 0, 3.19]], "born_charges_e": [{"site": "Sr1", "mean": 2.49, "tensor": [[2.4, 0.07, 0], [-0.07, 2.4, 0], [0, 0, 2.66]]}, {"site": "Sr2", "mean": 2.54, "tensor": [[2.54, 0.07, 0], [-0.07, 2.54, 0], [0, 0, 2.54]]}, {"site": "Sr3", "mean": 2.51, "tensor": [[2.34, 0.01, 0], [0.14, 2.59, 0], [0, 0, 2.6]]}, {"site": "Cu", "mean": 1.97, "tensor": [[2.45, 0.01, 0.15], [0.02, 2.46, 0.18], [-0.01, 0.07, 0.99]]}, {"site": "C", "mean": 2.38, "tensor": [[3.02, -0.04, 0], [-0.04, 0.48, 0], [0, 0, 3.64]]}, {"site": "O1", "mean": -1.63, "tensor": [[-2.37, 0.02, 0], [0.05, -1.07, 0], [0, 0, -1.45]]}, {"site": "O2", "mean": -2.13, "tensor": [[-2.86, 0, 0.02], [0, -1.94, 0.01], [-0.01, 0.07, -1.58]]}, {"site": "O3", "mean": -1.74, "tensor": [[-1.54, 0.01, -0.64], [-0.01, -1.07, -0.04], [-0.76, 0, -2.61]]}]}, "structure": {"cell": {"a": 7.788, "c": 15.051}, "sites": [["Sr", "4e", 0, 0, 0.1284], ["Sr", "4e", 0, 0, 0.3518], ["Sr", "8g", 0, 0.5, 0.1356], ["Cu", "8f", 0.25, 0.25, 0.25], ["C", "8h", 0.2447, 0.2642, 0], ["O", "8h", 0.0783, 0.266, 0], ["O", "16i", 0.0001, 0.2499, 0.2397], ["O", "16i", 0.1744, 0.2367, 0.4258]], "relaxed_in": "r²SCAN", "starting_structure": "a calculated one from the Materials Project"}, "ground_state": {"method": "r²SCAN", "program": "dft", "energy_above_hull_meV_per_atom": 23, "magnetic_order": "antiferromagnetic"}, "notes_on_the_results": {"notes": ["Where the gap without exact exchange is narrow or closed, as it is here, HSE06's electronic permittivity can be far off.", "The remaining notes are on the crystal's structure and ground state.", "The crystal's relaxation began in space group I-4 with 36 atoms in the primitive cell, and ended within 0.03 Å of the higher symmetry of space group I4/m.", "Without a U, the gap in r²SCAN of a compound with moments on an open d shell can be several times too narrow."]}, "run_times": {"this_property": ["HSE06 single point (36 atoms, 16 k-points, spin-polarised): 2.0 min on 16 vCPUs (AMD EPYC).", "HSE06 DFPT permittivity and Born charges with their ground state (36 atoms, 16 k-points, further k-points of its own for the field's response, spin-polarised): 14 min on 32 vCPUs (AMD EPYC).", "Together these used 8.0 vCPU-hours."]}}